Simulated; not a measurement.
{"formula": "SiC", "space_group": "P6_3mc", "property": "point defect", "of": {"defect": "P on C's site", "site": ["C", "2b", "1/3", "2/3", 0.4688]}, "method": {"name": "r²SCAN supercell at one k-point, searched from several starting structures in PBEsol, corrected for its size, and set against HSE06's band edges, with the energies of the states that are stable or nearly so from a larger supercell of 304 atoms", "program": "VASP 6.6.1, with our DFT code for the band edges and the permittivity, and pydefect 0.10.1 for the correction", "known_error": "Twenty donors' levels were 0.15 eV from measured ones on average, but the seven deeper than 0.1 eV were 0.4 off and the worst 1.4; formation energies were 0.5 eV off for Schottky and Frenkel pairs, nearly all in halides, and a like calculation of neutral oxygen vacancies was 0.8 eV off; those tests had no larger supercell."}, "notes": ["Only the nearest neighbours are listed, so longer bonds may be left out. An element's sites are numbered in the order in which the structure lists them. HSE06 often makes so wide a gap too narrow, by a few tenths of an eV or, in the widest, by over 2 eV, so levels may lie further from one edge or both than is given, and one just inside the true gap may be missed. The edges' error also passes into the formation energies of charged states, and of those with a shallow or localised carrier.", "The remaining notes are on the crystal's structure and ground state.", "The gap in r²SCAN is typically 20 to 30% too narrow, by our tests."], "caution": "Some of these results are doubtful; see the notes after them.", "structure": {"cell": {"a": 3.079, "c": 20.137}, "sites": [["Si", "2a", 0, 0, 0], ["Si", "2b", "1/3", "2/3", 0.1249], ["Si", "2b", "1/3", "2/3", 0.3751], ["Si", "2b", "1/3", "2/3", 0.75], ["C", "2a", 0, 0, 0.0938], ["C", "2b", "1/3", "2/3", 0.2186], ["C", "2b", "1/3", "2/3", 0.4688], ["C", "2b", "1/3", "2/3", 0.844]], "relaxed_in": "r²SCAN", "starting_structure": "a measured one from the Crystallography Open Database"}, "values": {"host_band_gap_eV": 2.66, "stable_charges": null, "transition_levels": [{"charges": "+1/0", "above_valence_band_eV": null, "below_conduction_band_eV": null}], "formation_energy_with_fermi_level_at_valence_band_top_eV": {"+1": -0.1, "0": null}, "formation_energy_with_fermi_level_in_mid_gap_eV": 1.23, "growth_for_these_energies": {"favours_the_defect": "most", "chemical_potentials_from_elements_at_0_K_eV": {"P": -0.11, "C": -0.35}, "in_equilibrium_with": ["solid SiP from the Materials Project"]}}, "ground_state": {"method": "r²SCAN", "program": "our DFT code", "energy_above_hull_meV_per_atom": 0, "magnetic_order": "none"}, "notes_on_the_results": {"notes": ["Charges from +1 to −1 were calculated, in a supercell of 144 atoms whose images lie 9.2 Å apart. There, at one mean-value k-point, away from Γ, VASP relaxed 27 defect structures with PBEsol, and then, with r²SCAN, the best at each charge that the defect held. A relaxation stops, often at its first step in the second functional, once it is predicted to gain under 4 meV more in the first or 8 meV in the second, and that gain is counted. One that runs out of steps may have up to 50 meV left. The size correction (after Kumagai and Oba) uses a static permittivity of 9.8 to 10.1 by axis. Each of three sites of C had its own search through the charges. The numbers here are for the site C3, on which the defect costs least in r²SCAN, to within 0.05 eV, at a charge of +1. Of the four sites that C has, only three were calculated.", "Aligned by the mean electrostatic potential, HSE06's valence-band top lies 0.49 eV below r²SCAN's, and its conduction-band bottom 0.02 eV above r²SCAN's, whose gap is 2.14 eV with the supercell's settings. Unless it is said below, a deep level stays put while those edges move, so its depth changes by that edge's shift.", "With r²SCAN, VASP also relaxed the states that are stable or nearly so in a larger supercell, of 304 atoms whose images lie 13.4 Å apart, and corrected them likewise. That changed their energies by −0.13 eV at +1. The results include those changes, while the structures and the energy of any state that wasn't run there are the first cell's. Counting from the valence-band top, the first cell alone gave (+1/0) shallow, about 0.053 eV from the conduction-band bottom by a hydrogen-like model. Not all of that is settled. A still larger cell might move the formation energy by up to as much again, either way.", "Not every state passed its checks in the larger supercell: at a charge of 0, a carrier spread further into the band's own states there. So that cell gives no settled energy at a charge of 0. Any figure for that charge is only rough, and takes its change from the nearest states that passed, as −0.13 eV at 0. That leaves the list of stable charges and the level (+1/0) unsettled.", "The level (+1/0) isn't settled, and came out shallow: a hydrogen-like model with a calculated band mass of 0.38 free-electron masses binds it by roughly 0.053 eV.", "At a charge of +1, it has 4 Si at 2.13 Å, where C had 4 Si at 1.89 Å.", "At a charge of −1 the extra electrons spread widely from each of the search's usual starting structures that settled in PBEsol, whose conduction band lies too low. So four distorted starting structures were relaxed again at a k-point where that band lies 0.39 eV higher. None gave a settled structure with those electrons localised in the gap. A DX centre isn't ruled out.", "The levels on the other sites are only for information, and are from r²SCAN's energies in the first supercell, counted from HSE06's valence-band top. On C4 it costs 0.05 eV more in mid-gap, and has (+1/0) shallow, about 0.053 eV from the conduction-band bottom by a hydrogen-like model. On C2 it costs 0.09 eV more in mid-gap, and has (+1/0) shallow, about 0.053 eV from the conduction-band bottom by a hydrogen-like model.", "These numbers aren't settled, and are only for information. The charges that came out stable are +1 and 0. With the Fermi level at the valence-band top, the formation energy came out at 2.50 eV at a charge of 0. Counted from the valence-band top, the runs put the level (+1/0) at 2.60 eV.", "With the Fermi level at the valence-band top, the formation energy is 5.94 eV at a charge of −1. By these runs that charge is never stable, and in a larger cell the defect may not keep it.", "With the Fermi level less than 0.10 eV above the valence-band top its energy is below zero, so it would form until it had pushed the Fermi level back.", "The remaining notes are on the crystal's structure and ground state.", "One structure of this formula that might lie lower, SiC (a second form in space group R3m, with 98 atoms in its primitive cell), went uncalculated, so the energy above the hull may be too low."]}, "run_times": {"this_property": ["Our DFT code, r²SCAN single point (16 atoms, 128 k-points): 8 s on 4 vCPUs (AMD EPYC).", "Our DFT code, HSE06 single point (16 atoms, 128 k-points): 29 s on 16 vCPUs (AMD EPYC).", "Our DFT code, r²SCAN single point with band energies (16 atoms, 200 k-points, bands at 4 k-points): 8 s on 4 vCPUs (AMD EPYC).", "Our DFT code, r²SCAN DFPT Γ-point phonons, permittivity and Born charges with their ground state (16 atoms, 128 k-points, further k-points of its own for the field's response): 30 s on 16 vCPUs (AMD EPYC).", "pydefect, finite-size charge corrections, 26 runs: 2 to 4 s each on 4 vCPUs, summing to 71 s.", "Its runs, timed or not, include those on the perfect crystal, and any on an element, but not those behind its hull of competing phases."]}}